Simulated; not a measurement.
{"formula": "BaSiS3", "space_group": "C2/c", "property": "lattice thermal conductivity", "of": {"temperature_K": 600}, "method": {"name": "the phonons' Boltzmann equation with three-phonon, four-phonon and isotope scattering, and wave-like tunnelling between branches, on forces from r²SCAN+rVV10", "program": "The DFT code, phono3py 4.13 and FourPhonon 1.3, with our own scripts for the force constants", "known_error": "In our test of r²SCAN near 300 K on 7 crystals with such strongly damped phonons, it was typically a factor of 1.4 from the measured value, and mostly too low."}, "notes": ["The crystal is taken as perfectly ordered, and any mixing of its elements on one kind of site, as in a solid solution, would usually lower the conductivity, and greatly if their masses differ widely.", "The conductivity is a mean over directions, for the perfect lattice as it is at 0 K, whether or not that survives to this temperature.", "The force constants were fitted to the forces in 70 randomly displaced supercells, with Born charges found by perturbation theory with r²SCAN.", "The strongest bonds set the cubic forces' share, which says little of a loosely held atom.", "The carriers' medians are weighted by the heat that each mode carries, and that of the free path needn't be the product of the other two. These medians follow whichever modes still carry the heat, so more scattering can raise them.", "Branches are counted from the lowest at each wavevector.", "The phonons' mesh has 210 wavevectors, and a listed mode's share of the heat is that of all its equivalent wavevectors together. The modes nearest Γ also stand for the longer waves that the mesh misses, so their shares, and those of the lowest frequencies, depend on the mesh.", "Tunnelling between branches is in the conductivity, and is left out of the shares of the heat and of the medians.", "An element's sites are numbered in the order in which the structure lists them.", "Wavevectors q are in the reciprocal axes of the conventional cell.", "The remaining notes are on the crystal's structure and ground state.", "The gap in r²SCAN+rVV10 is typically 20 to 30% too narrow, by our tests."], "caution": "Some of these results are doubtful; see the notes after them.", "structure": {"cell": {"a": 15.601, "b": 8.994, "c": 13.532, "beta": 112.8}, "sites": [["Ba", "4c", 0.25, 0.25, 0], ["Ba", "8f", 0.0798, 0.2405, 0.5003], ["Si", "4e", 0, 0.6681, 0.25], ["Si", "8f", 0.1236, 0.039, 0.2515], ["S", "4e", 0, 0.1526, 0.25], ["S", "8f", 0.0492, 0.4372, 0.8977], ["S", "8f", 0.1185, 0.2025, 0.7504], ["S", "8f", 0.1281, 0.0932, 0.1041], ["S", "8f", 0.226, 0.0935, 0.3983]], "relaxed_in": "r²SCAN+rVV10", "starting_structure": "a calculated one from the Alexandria database"}, "values": {"conductivity_W_per_m_K": 0.66, "conductivity_by_axis_W_per_m_K": {"a": 0.54, "b": 0.61, "c": 0.81}, "principal_conductivities_W_per_m_K": [0.54, 0.61, 0.85], "isotopically_pure_conductivity_W_per_m_K": 0.67, "conductivity_in_100_nm_grains_W_per_m_K": 0.54, "conductivity_by_axis_within_one_100_nm_grain_W_per_m_K": {"a": 0.46, "b": 0.46, "c": 0.67}, "frequency_below_which_heat_is_carried_in_100_nm_grains_cm-1": {"50%": 31, "90%": 68}, "percent_of_heat_by_the_lowest_three_branches_in_100_nm_grains": 78, "lattice_thermal_diffusivity_mm2_per_s": 0.49, "isochoric_heat_capacity_MJ_per_m3_K": 1.37, "heat_carriers": {"median_free_path_nm": 22, "median_speed_km_per_s": 2.0, "median_lifetime_ps": 9.5, "percent_of_heat_capacity_that_carries_half_the_heat": 0.29}, "frequency_below_which_heat_is_carried_cm-1": {"50%": 26, "90%": 53}, "percent_of_heat_by_frequency_cm-1": {"0 to 20": 25, "20 to 30": 31, "30 to 40": 26, "40 to 50": 5, "50 to 60": 4, "60 to 70": 2, "70 to 80": 1, "80 to 90": 0, "90 to 100": 1, "over 100": 5}, "percent_of_heat_by_branch": {"1": 31, "2": 22, "3": 30, "4": 2, "5": 4, "6": 1, "7 to 90": 10}, "modes_that_carry_the_most_heat": [{"branch": 3, "at": "q = (0, 0, 1/5)", "equivalent_wavevectors": 2, "frequency_cm-1": 26, "speed_km_per_s": 4.9, "lifetime_ps": 19, "percent_of_heat": 6.9}, {"branch": 3, "at": "q = (0, 1/7, 0)", "equivalent_wavevectors": 2, "frequency_cm-1": 20, "speed_km_per_s": 3.7, "lifetime_ps": 28, "percent_of_heat": 5.9}, {"branch": 1, "at": "q = (0, 1/7, 0)", "equivalent_wavevectors": 2, "frequency_cm-1": 11, "speed_km_per_s": 2.0, "lifetime_ps": 82, "percent_of_heat": 4.9}, {"branch": 3, "at": "q = (0, 1/7, 1/5)", "equivalent_wavevectors": 4, "frequency_cm-1": 34, "speed_km_per_s": 4.3, "lifetime_ps": 7.1, "percent_of_heat": 3.7}, {"branch": 1, "at": "q = (0, 1/7, 1/5)", "equivalent_wavevectors": 4, "frequency_cm-1": 16, "speed_km_per_s": 2.1, "lifetime_ps": 28, "percent_of_heat": 3.5}, {"branch": 3, "at": "q = (1/3, 0, −1/5)", "equivalent_wavevectors": 2, "frequency_cm-1": 31, "speed_km_per_s": 3.9, "lifetime_ps": 9.8, "percent_of_heat": 3.2}, {"branch": 3, "at": "q = (1/3, 1/7, −1/5)", "equivalent_wavevectors": 4, "frequency_cm-1": 36, "speed_km_per_s": 3.4, "lifetime_ps": 6.9, "percent_of_heat": 2.6}, {"branch": 3, "at": "q = (1/3, 0, 0)", "equivalent_wavevectors": 2, "frequency_cm-1": 32, "speed_km_per_s": 4.0, "lifetime_ps": 8.0, "percent_of_heat": 2.6}], "heat_capacity_weighted_anharmonic_linewidth_percent_of_frequency": 7.9, "cubic_forces_at_classical_thermal_displacements_percent_of_harmonic": 25, "four_phonon_percent_of_heat_carrying_phonons_scattering": 15, "tunnelling_percent_of_conductivity": 31}, "ground_state": {"method": "r²SCAN+rVV10", "program": "dft", "energy_above_hull_meV_per_atom": 60, "magnetic_order": "none"}, "notes_on_the_results": {"notes": ["The direction of the lowest principal value lies 2° from a.", "The conductivity would be 13% higher without four-phonon scattering, and unchanged in the relaxation-time approximation.", "Our own correction for the longest sound waves, which phono3py's mesh samples poorly, gives 15% of the conductivity.", "The grains' walls are taken to scatter every phonon. The conductivity in grains includes 0.21 W/(m K) of tunnelling, which was calculated again with the walls' scattering added to the modes' widths. The values by axis within one grain include tunnelling.", "Tunnelling isn't calculated again for the mean values without four-phonon scattering and with one isotope of each element, but is held at 0.20 W/(m K).", "By the fitted force constants, the lowest optical mode at Γ is 43 cm⁻¹, with 72% of its kinetic energy on Ba (53% on Ba2 and 20% on Ba1) and 26% on S (12% on S4 and 11% on S5); and the lowest mode of the waves that double the cell, at q = (0, 0, 1/2), is 31 cm⁻¹, with 61% of its kinetic energy on Ba (48% on Ba2 and 13% on Ba1) and 32% on S. Under 40 cm⁻¹ the fit can be off by tens of cm⁻¹, and can hide a weak instability. A mode can be low because its atoms are heavy, so these shares needn't show which atom is held most loosely.", "At 600 K its phonons are strongly damped. Heat then also shifts their frequencies, which is left out, and can change the value by a third or more.", "A separate calculation of its harmonic spectrum, by frozen waves, found no imaginary mode at its own wavevectors."]}, "run_times": {"this_property": ["Drawing of randomly displaced supercells: 4 s on 4 vCPUs (AMD EPYC).", "r²SCAN+rVV10 single point, 74 runs: from 10 s (90 atoms, 2 k-points) to 1.9 min (150 atoms, 2×2×2 k-mesh) on 16 vCPUs, summing to 37 min.", "r²SCAN DFPT permittivity and Born charges with their ground state (30 atoms, 15 k-points, further k-points of its own for the field's response): 40 s on 16 vCPUs (AMD EPYC).", "phono3py and FourPhonon, phonon Boltzmann transport with three-phonon scattering and randomly sampled four-phonon processes, after a fit of force constants to given forces (30 atoms, 210 three-phonon q-points): 12 min on 16 vCPUs (AMD EPYC).", "Together these used 13 vCPU-hours."]}}